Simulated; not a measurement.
{"formula": "Ni2CoS6", "space_group": "C2/m", "property": "Bader charges", "method": {"name": "r²SCAN+rVV10, with Bader's analysis of the density", "program": "our DFT code", "known_error": "In our tests on over 100 crystals, our DFT code's and VASP's mean charges of an element differed by 0.01 e in the median, and by about 0.3 e at most, in perchlorates, where our DFT code's match a calculation with all the electrons."}, "notes": ["A Bader charge is not an oxidation state: in a salt it's usually smaller, and in an alloy it also counts how the atoms share the space.", "Our own script averages the atoms' charges, and gives any maximum of the density on a bond between two like atoms of a non-metal or metalloid to those atoms.", "Electrons between the atoms, as in an electride, count as an atom's unless the density has a maximum there."], "values": {"mean_charges_e": {"Ni": 0.72, "Co": 0.78, "S": -0.37}, "mean_basin_volumes_Å3": {"Ni": 9.0, "Co": 8.9, "S": 20.1}}, "structure": {"cell": {"a": 10.24, "b": 3.364, "c": 10.238, "beta": 123.24}, "sites": [["Ni", "4i", 0.3329, 0, 0.667], ["Co", "2a", 0, 0, 0], ["S", "4i", 0.1048, 0, 0.4342], ["S", "4i", 0.2272, 0, 0.2288], ["S", "4i", 0.4394, 0, 0.102]], "relaxed_in": "r²SCAN+rVV10", "starting_structure": "a calculated one from the Alexandria database"}, "ground_state": {"method": "r²SCAN+rVV10", "program": "our DFT code", "energy_above_hull_meV_per_atom": 127, "magnetic_order": "none"}, "run_times": {"this_property": ["Our DFT code, r²SCAN+rVV10 single point with Bader charges (9 atoms, 625 k-points): 8 s on 16 vCPUs (AMD EPYC)."]}}